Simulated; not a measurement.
{"formula": "NbV2Al", "space_group": "Fm-3m", "property": "band gap and magnetic moments under pressure", "method": {"name": "r²SCAN, from cells of slightly less and more volume with the shape and atoms relaxed, at 0 K", "program": "dft", "known_error": "In our tests of r²SCAN on nine mostly stiff crystals without moments, the gap's dE/d ln V was on average 1.0 eV from the measured one and its dE/dP 7 meV per GPa, though a soft crystal's error per GPa can be many times that, and those tests say nothing of a magnet's slopes."}, "notes": ["The remaining notes are on the crystal's structure and ground state.", "In an intermetallic compound, boride, carbide or silicide of a transition metal, the gap in r²SCAN can be too wide as well as too narrow.", "r²SCAN can choose the wrong magnetic order, or give one to a crystal that really has none."], "caution": "Some of these results are doubtful; see the notes after them.", "structure": {"cell": {"a": 6.282}, "sites": [["Nb", "4a", 0, 0, 0], ["V", "8c", 0.25, 0.25, 0.25], ["Al", "4b", 0.5, 0.5, 0.5]], "relaxed_in": "r²SCAN", "starting_structure": "a calculated one from the Alexandria database"}, "values": {"gap_slope_with_pressure_meV_per_GPa": -6.1, "gap_slope_with_log_volume_eV": 0.88, "least_direct_gap_slope_with_log_volume_eV": 0.88, "log_moment_slope_with_log_volume": 1.05, "hydrostatic_bulk_modulus_GPa": 144}, "ground_state": {"method": "r²SCAN", "program": "dft", "energy_above_hull_meV_per_atom": 0, "band_gap_eV": 0.75, "magnetic_order": "antiferromagnetic"}, "notes_on_the_results": {"notes": ["With 2% less and more volume (steps of 0.02 in ln V), and the shape and atoms relaxed, in the same magnetic order, the pressure changes by +3.00 and −2.77 GPa, which is a bulk modulus of 144 GPa.", "The r²SCAN gap changes by −18 meV when squeezed and by +17 meV when stretched, so dE/d ln V is 0.88 eV and dE/dP is −6.1 meV per GPa.", "The gap stays direct, so the least direct gap has nearly the same slope.", "The integral of the spin density's size, which is 1.39 μB per atom, changes by −2.13% when squeezed and by +2.08% when stretched, so d ln m/d ln V is 1.05.", "A slope of under 1 eV in the volume is within the method's error, so even its sign is unsure."]}, "run_times": {"this_property": ["r²SCAN relaxation in a fixed cell, 3 runs (4 atoms, 9×9×9 k-mesh, spin-polarised, 1 step): 11 to 12 s each on 4 vCPUs (Intel Xeon), summing to 34 s.", "r²SCAN single point with band energies, 3 runs (4 atoms, 9×9×9 k-mesh, bands at 34 k-points, spin-polarised): 10 to 12 s each on 4 vCPUs (Intel Xeon), summing to 33 s.", "Together these used 4.5 vCPU-minutes."]}}